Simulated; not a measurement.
{"formula": "LaS", "space_group": "Fm-3m", "property": "relaxed structure and ground state", "method": {"name": "B3LYP", "program": "dft", "in_general": "The crystal is relaxed with density functional theory in a plane-wave PAW code, using B3LYP, a hybrid functional that was fitted to molecules, with a fifth of exact exchange, with spin. DFT starts from a learned potential's guess (PET-MAD or PET-OMat) where that lies near the starting structure, and from the starting structure too where the guess goes far. A few collinear magnetic orders are tried wherever a moment survives, and the relaxation keeps the starting symmetry unless such an order lowers it. All this is at 0 K, for perfectly ordered crystals, without zero-point energy, spin–orbit coupling, a Hubbard U or long-range dispersion forces. Here r²SCAN relaxes each crystal first and searches its magnetic orders. B3LYP then relaxes it again on a coarser k-mesh, and its energy is corrected to the usual mesh by the change that r²SCAN shows between the two. In HSE06, where we tested it, that leaves an error of about 2 meV per atom in an insulator, and up to 20 in a metal. Where both functionals give a crystal no moments and a gap of over 0.15 eV, and r²SCAN shows that the coarser mesh displaces its structure, that is corrected in the same way."}, "notes": ["B3LYP began from r²SCAN's result, and ran on a coarser k-mesh. Its energy is corrected to the usual mesh by the change that r²SCAN shows between the two, which in a metal leaves it uncertain by 5 to 20 meV per atom."], "structure": {"cell": {"a": 5.949}, "sites": [["La", "4a", 0, 0, 0], ["S", "4b", 0.5, 0.5, 0.5]], "relaxed_in": "B3LYP", "starting_structure": "a measured one from the Crystallography Open Database", "before_relaxation": {"space_group": "Fm-3m", "cell": {"a": 5.854}, "sites": [["La", "4a", 0, 0, 0], ["S", "4b", 0.5, 0.5, 0.5]]}}, "values": {"volume_Å3_per_atom": 26.31, "density_g_per_cm3": 5.4, "formation_energy_eV_per_atom": -2.346, "band_gap_eV": 0.0, "magnetic_order": "none"}, "measured": ["Measured at an unlisted temperature: a = 5.854 Å (High Temperature Science 2, 398, 1970; COD 1539531). The relaxed volume is 5.0% larger."], "notes_on_the_results": {"notes": ["Relaxed LaS: space group Fm-3m, 2 atoms in the primitive cell, 26.31 Å³ per atom, 5.40 g/cm³", "Neighbours: La has 6 S at 2.97 Å [LaS₆ octahedron]. S has 6 La at 2.97 Å.", "Formation energy: −2.346 eV per atom, from double hcp La (space group P6_3/mmc) and orthorhombic S₈ (space group Fddd).", "Magnetism: no moments. No lower state with moments came from a search in r²SCAN. B3LYP wasn't started with opposed spins, with which it often opens a gap in a salt whose d levels are partly filled. So such a state may lie lower.", "r²SCAN had relaxed the crystal to 25.52 Å³ per atom.", "Band gap (B3LYP): none, so it is a metal."]}, "run_times": {"this_calculation": ["r²SCAN single point, 6 runs (2 atoms): from 1 s (10×10×10 k-mesh, light settings) to 9 s (10×10×10 k-mesh, spin-polarised, light settings) on 4 vCPUs (Intel Xeon), summing to 23 s.", "r²SCAN relaxation, 2 runs (2 atoms): 5 s (12×12×12 k-mesh, 4 steps) and 5 s (16×16×16 k-mesh, 2 steps) on 4 vCPUs (Intel Xeon).", "r²SCAN+U single point, 8 runs: from 2 s (2 atoms, 10×10×10 k-mesh, light settings) to 11 s (2 atoms, 10×10×10 k-mesh, spin-polarised, light settings) on 4 vCPUs (AMD EPYC), summing to 47 s.", "B3LYP relaxation (2 atoms, 1,024 k-points, 5 steps): 3.0 min on 16 vCPUs (Intel Xeon).", "Together these used 54 vCPU-minutes."]}}